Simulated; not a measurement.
{"formula": "HfZrO4", "space_group": "Cmmm", "property": "a dopant's or impurity's charge states, levels and formation energy", "of": {"defect": "H on O's site", "site": ["O", "4g", 0.3043, 0, 0]}, "series": ["Guests on O's site in HfZrO4 (Cmmm)", "H on O's site in different crystals"], "results": {"r²SCAN": {"method": {"name": "r²SCAN supercell at one k-point, searched from several starting structures in PBEsol, corrected for its size, and set against HSE06's band edges, with the energies of the states that are stable or nearly so from a larger supercell of 144 atoms", "program": "VASP 6.6.1 for the supercells and the alignment of the band edges, and our DFT code for the host's permittivities, gap in HSE06 and competing phases, with our own scripts for the search, the relaxations and the size correction", "known_error": "As it's run here, 16 levels of single donors were 0.12 eV from measured ones on average, or 39% of their mean depth. It gave no value for 4 more, which may be the harder ones. The tests of the method as it's run here weren't blind: the calculation, and our rules for which values count, were refined after results on those cases had been seen, though nothing was fitted to them. With earlier builds and no larger supercell, a blind test missed our pass mark on 20 donors, whose depths were 0.15 eV from measured ones on average (75% of the mean depth). Formation energies were checked only for 8 interstitial 3d metals in Si, and were 0.43 eV (16%) from measured ones on average, and mostly too low.", "formation_energies": "They are VASP's, all lowered by 0.17 eV, which is our DFT code's difference from it on single points at a charge of +1, each with its own elements. That is because VASP's PAW files here are lighter."}, "values": {"host_band_gap_in_HSE06_eV": 5.3, "stable_charges": [1, 0], "further_charges_may_be_stable": true, "transition_levels": [{"charges": "+1/0", "rests_on": "the carrier's orbital in the distorted cell without it, which avoids self-interaction", "above_valence_band_eV": 4.48, "below_conduction_band_eV": 0.82, "kind": "electron localised at the defect"}], "formation_energy_with_fermi_level_at_valence_band_top_eV": {"+1": -3.14, "0": 1.33}, "formation_energy_with_fermi_level_in_mid_gap_eV": -0.5, "growth_for_these_energies": {"favours_the_defect": "most", "chemical_potentials_from_elements_at_0_K_eV": {"H": -0.71, "O": -5.38}, "in_equilibrium_with": ["the phases into which the crystal would decompose, in its place", "solid ZrH₂ from the Materials Project", "solid ZrO₂ from the Materials Project"]}, "unpaired_electrons": {"+1": 0, "0": 1}, "capture_of_a_carrier": {"charge_before": 0, "captures": "hole", "zero_phonon_line_eV": 4.48, "relaxation_energy_eV": 1.05, "mean_phonon_energy_meV": 74, "huang_rhys_factor": 14.2, "classical_barrier_to_nonradiative_capture_eV": 2.8, "emission_peak_if_radiative_eV": 3.43, "emission_width_at_300_K_eV": 0.69}}, "bader_charges": {"method": "Bader's partition of r²SCAN's density in our DFT code, on VASP's structures and spins, in units of e. They are usually much smaller than formal charges.", "by_the_cell's_charge": {"+1": {"guest": -0.68, "atom_that_it_replaces": -1.36, "nearest_neighbours": [{"element": "Hf", "count": 1, "mean_charge": 2.69, "in_the_perfect_crystal": 2.75}, {"element": "Zr", "count": 2, "mean_charge": 2.67, "in_the_perfect_crystal": 2.72}, {"element": "O", "count": 1, "mean_charge": -1.36, "in_the_perfect_crystal": -1.36}]}, "−2": {"guest": -0.75, "atom_that_it_replaces": -1.36, "nearest_neighbours": [{"element": "Hf", "count": 1, "mean_charge": 2.63, "in_the_perfect_crystal": 2.75}, {"element": "Zr", "count": 2, "mean_charge": 2.05, "in_the_perfect_crystal": 2.72}]}}}, "second_code": {"method": "Our DFT code repeated the stable states in r²SCAN as single points on VASP's structures and spins, with its own PAW files and its own energies of the elements. It then searched each for a lower electronic state, with the spin free and the atoms held. The structures, the band edges, any change in a larger supercell and any hydrogen-like estimate are taken from the first calculation, so those aren't checked. For a localised carrier only the closed shell at its structure was repeated, since its energy is taken from that.", "levels_above_valence_band": {"(+1/0)": {"VASP_eV": 4.48, "dft_eV": 4.53, "difference_as_percent_of_the_gap": 0.9}}, "formation_energy_from_the_elements_in_mid_gap": {"VASP_eV": 4.34, "dft_eV": 4.17, "difference_as_percent": -3.9}, "search_by_charge": {"+1": "It found no state more than 0.05 eV lower.", "−2": "It found no state more than 0.05 eV lower."}}}, "HSE06": {"method": {"name": "HSE06 supercell at one k-point, with the atoms relaxed from where r²SCAN left them after a search in PBEsol, and corrected for its size, with r²SCAN's changes of energy in a larger supercell of 144 atoms", "program": "Our DFT code, after the semilocal runs in VASP 6.6.1, with our own scripts for the search, the relaxations and the size correction", "known_error": "As it's run here, 19 levels of single donors were 0.10 eV from measured ones on average, or 32% of their mean depth. It gave no value for 1 more, which may be the harder ones. The tests of the method as it's run here weren't blind: the calculation, and our rules for which values count, were refined after results on those cases had been seen, though nothing was fitted to them. With an earlier build of VASP, no larger supercell and the atoms held, a blind test missed our pass mark on 20 donors, whose depths were 0.13 eV from measured ones on average (59% of the mean depth)."}, "values": {"host_band_gap_eV": 5.36, "stable_charges": null, "transition_levels": null}}, "DD-RSH-CAM": {"method": {"name": "DD-RSH-CAM supercell at one k-point, with the atoms relaxed from where r²SCAN left them after a search in PBEsol, and corrected for its size, with r²SCAN's changes of energy in a larger supercell of 144 atoms", "program": "Our DFT code, after the semilocal runs in VASP 6.6.1, with our own scripts for the search, the relaxations and the size correction", "known_error": "As it's run here, 20 levels of single donors were 0.15 eV from measured ones on average, or 50% of their mean depth, and mostly too deep. The tests of the method as it's run here weren't blind: the calculation, and our rules for which values count, were refined after results on those cases had been seen, though nothing was fitted to them. With an earlier build of VASP, no larger supercell and the atoms held, a blind test missed our pass mark on 17 donors, whose depths were 0.19 eV from measured ones on average (79% of the mean depth)."}, "values": {"host_band_gap_eV": 6.52, "stable_charges": [1, 0], "further_charges_may_be_stable": true, "transition_levels": [{"charges": "+1/0", "above_valence_band_eV": 5.62, "below_conduction_band_eV": 0.9}], "capture_of_a_carrier": {"charge_before": 0, "captures": "hole", "zero_phonon_line_eV": 5.62, "relaxation_energy_eV": 1.17, "mean_phonon_energy_meV": 73, "huang_rhys_factor": 15.9, "classical_barrier_to_nonradiative_capture_eV": 4.27, "emission_peak_if_radiative_eV": 4.46, "emission_width_at_300_K_eV": 0.73}}}}, "agreement": "The functionals r²SCAN and DD-RSH-CAM agree that this defect can turn positive (a donor level), and that it is stable at a charge of +1 and 0. A level counts here however deep it is, and needn't dope the crystal. Further charges may be stable in each. The defect has no settled list of charges in HSE06. The one level that can be compared is (+1/0): r²SCAN and DD-RSH-CAM put it 85% and 86% of the way up their gaps, and differ by 1% of the gap. Levels that aren't settled in HSE06 are left out of this comparison, and may differ more. These results aren't independent: the hybrids start from r²SCAN's structures and spins, or from each other's, and try no other charge, and r²SCAN takes HSE06's band edges.", "formation_energy_from_the_elements_in_mid_gap": {"about": "The guest comes from its element at 0 K, and any atom that it replaces returns to its own, so no compound limits their chemical potentials. The Fermi level is in the middle of HSE06's gap, and each method has its own lowest charge there. The elements have r²SCAN's structures and magnetic orders in each method, but for weak moments and moves worth under 0.05 eV, and any change that r²SCAN found in a larger supercell is added in each. Unless it's noted otherwise, the r²SCAN and rev-vdW-DF2 values are VASP's, shifted by our DFT code's difference from it on single points in r²SCAN. The HSE06 value comes from the same code and supercells as its levels, with no dispersion forces. The rev-vdW-DF2 value comes from single points in VASP on r²SCAN's structures and spins, at each charge within 0.5 eV of the lowest in r²SCAN. HSE06's and rev-vdW-DF2's formation energies haven't been checked against measurements.", "r²SCAN": {"program": "VASP, shifted towards our DFT code", "charge": 1, "energy_eV": 4.17}, "HSE06": {"no_value": "It isn't settled in this method."}, "rev-vdW-DF2": {"program": "VASP, shifted towards our DFT code", "charge": 1, "energy_eV": 4.18}, "agreement": {"on_the_sign": "they agree", "spread_eV": 0.01, "spread_as_percent_of_the_mean_size": 0}}, "explaining_quantities": {"about": "These are for the first supercell, and the charges that came out stable, except those whose energy is only an estimate. Each functional relaxes from the last one's structure, and stops once it's predicted to gain under 8 meV more (16 in r²SCAN, after its first step), so distances may be a few hundredths of an Å off its own minimum, or still the last one's. One k-point can split bonds that should be equal, by as much as 6% for a soft centre in a narrow gap, and so a splitting of that size doesn't show a real distortion. A guest's move off its site may be false too. Orbitals are Kohn–Sham ones at the supercell's one k-point, which misses the band edges, and count from that functional's own valence-band top with no correction for the cell's charge, so they aren't transition levels. The nearest atoms needn't all be bonded.", "host_band_edges_on_r²SCAN's_structure_with_the_mean_potentials_aligned": {"r²SCAN": {"valence_band_top_eV": 0.0, "conduction_band_bottom_eV": 4.17}, "HSE06": {"valence_band_top_eV": -0.7, "conduction_band_bottom_eV": 4.59}}, "host_static_permittivity_in_r²SCAN_principal_values": [27.3, 30.3, 32.2], "r²SCAN": {"moments_and_shares": "within VASP's atomic spheres", "nearest_atoms_of_the_replaced_atom_Å": {"Hf": [2.08], "Zr": [2.11, 2.11]}, "by_charge": {"+1": {"no_atom_moved_in_this_functional": true, "nearest_atoms_Å": {"Hf": [2.2], "Zr": [2.23, 2.23], "O": [2.65]}, "guest_off_its_site_Å": 0.01, "largest_move_of_a_host_atom_Å": 0.14, "the_cell's_moment_μB": 0, "highest_filled_orbital": {"eV": -0.18, "percent_on_the_guest": 0}, "lowest_empty_orbital": {"eV": 4.21, "percent_on_the_guest": 0}}, "0": {"nearest_atoms_Å": {"Zr": [2.13, 2.19], "Hf": [2.17]}, "guest_off_its_site_Å": 0.05, "largest_move_of_a_host_atom_Å": 0.12, "percent_of_the_trapped_carrier_on_the_guest": 0}, "-2": {"is_settled": false, "nearest_atoms_Å": {"Zr": [2.06, 2.06], "Hf": [2.1]}, "guest_off_its_site_Å": 0.47, "largest_move_of_a_host_atom_Å": 0.32, "the_cell's_moment_μB": 1, "moment_on_the_guest_μB": -0.01, "highest_filled_orbital": {"eV": 3.33, "percent_on_the_guest": 1}, "lowest_empty_orbital": {"eV": 4.22, "percent_on_the_guest": 0}}}}, "HSE06": {"moments_and_shares": "Hirshfeld's and Voronoi's, in our DFT code", "nearest_atoms_of_the_replaced_atom_Å": {"Hf": [2.09], "Zr": [2.1, 2.1]}, "by_charge": {"+1": {"is_settled": false, "no_atom_moved_in_this_functional": true, "nearest_atoms_Å": {"Hf": [2.22], "Zr": [2.22, 2.22], "O": [2.63]}, "guest_off_its_site_Å": 0.01, "largest_move_of_a_host_atom_Å": 0.14, "the_cell's_moment_μB": 0, "highest_filled_orbital": {"eV": -0.18, "percent_on_the_guest": 0}, "lowest_empty_orbital": {"eV": 5.41, "percent_on_the_guest": 6}}, "-2": {"is_settled": false, "nearest_atoms_Å": {"Zr": [2.03, 2.03], "Hf": [2.13]}, "guest_off_its_site_Å": 0.49, "largest_move_of_a_host_atom_Å": 0.34, "the_cell's_moment_μB": 1, "moment_on_the_guest_μB": 0.03, "highest_filled_orbital": {"eV": 3.76, "percent_on_the_guest": 16}, "lowest_empty_orbital": {"eV": 5.32, "percent_on_the_guest": 4}}, "-3": {"is_settled": false, "nearest_atoms_Å": {"Zr": [2.01, 2.01], "Hf": [2.03]}, "guest_off_its_site_Å": 0.7, "largest_move_of_a_host_atom_Å": 0.35, "the_cell's_moment_μB": 2, "moment_on_the_guest_μB": 0.06, "highest_filled_orbital": {"eV": 4.08, "percent_on_the_guest": 14}, "lowest_empty_orbital": {"eV": 5.39, "percent_on_the_guest": 3}}}}, "DD-RSH-CAM": {"moments_and_shares": "Hirshfeld's and Voronoi's, in our DFT code", "nearest_atoms_of_the_replaced_atom_Å": {"Zr": [2.09, 2.09], "Hf": [2.1]}, "by_charge": {"+1": {"nearest_atoms_Å": {"Hf": [2.23], "Zr": [2.23, 2.23], "O": [2.63]}, "guest_off_its_site_Å": 0.01, "largest_move_of_a_host_atom_Å": 0.14, "the_cell's_moment_μB": 0, "highest_filled_orbital": {"eV": -0.18, "percent_on_the_guest": 0}, "lowest_empty_orbital": {"eV": 6.59, "percent_on_the_guest": 6}}, "0": {"nearest_atoms_Å": {"Zr": [2.11, 2.2], "Hf": [2.21]}, "guest_off_its_site_Å": 0.05, "largest_move_of_a_host_atom_Å": 0.14, "the_cell's_moment_μB": 1, "moment_on_the_guest_μB": 0.03, "highest_filled_orbital": {"eV": 4.37, "percent_on_the_guest": 11}, "lowest_empty_orbital": {"eV": 6.69, "percent_on_the_guest": 3}}, "-2": {"is_settled": false, "nearest_atoms_Å": {"Zr": [2.04, 2.04], "Hf": [2.17]}, "guest_off_its_site_Å": 0.49, "largest_move_of_a_host_atom_Å": 0.33, "the_cell's_moment_μB": 1, "moment_on_the_guest_μB": 0.03, "highest_filled_orbital": {"eV": 4.26, "percent_on_the_guest": 12}, "lowest_empty_orbital": {"eV": 6.5, "percent_on_the_guest": 4}}, "-3": {"is_settled": false, "nearest_atoms_Å": {"Zr": [2.02, 2.02], "Hf": [2.04]}, "guest_off_its_site_Å": 0.69, "largest_move_of_a_host_atom_Å": 0.33, "the_cell's_moment_μB": 2, "moment_on_the_guest_μB": 0.06, "highest_filled_orbital": {"eV": 4.57, "percent_on_the_guest": 15}, "lowest_empty_orbital": {"eV": 6.56, "percent_on_the_guest": 2}}}}}, "structure": {"host": {"relaxed_in": "r²SCAN", "relaxed_by": "our DFT code", "cell": {"a": 6.855, "b": 6.871, "c": 3.238}, "sites": [["Hf", "2a", 0, 0, 0], ["Zr", "2c", 0.5, 0, 0.5], ["O", "4g", 0.3043, 0, 0], ["O", "4j", 0, 0.1935, 0.5]], "starting_structure": "a calculated one from the Materials Project"}, "defect_in_r²SCAN": {"supercell_vectors_Å": [[6.855, -6.871, 0.0], [-6.855, -6.871, 0.0], [0.0, 0.0, -9.715]], "the_16_nearest_atoms_from_the_guest_by_charge_Å": {"+1": [["Hf", -2.2, 0.0, 0.0], ["Zr", 1.45, 0.0, 1.7], ["Zr", 1.45, 0.0, -1.69], ["O", 2.65, 0.0, 0.0], ["O", -2.05, -1.31, 1.59], ["O", -2.05, 1.32, -1.59], ["O", -2.05, -1.31, -1.59], ["O", -2.05, 1.32, 1.6], ["O", 1.32, -2.09, 1.61], ["O", 1.32, -2.09, -1.61], ["O", 1.32, 2.09, 1.61], ["O", 1.32, 2.09, -1.61], ["O", 0.01, 0.0, -3.21], ["O", 0.01, 0.0, 3.21], ["O", -0.74, -3.46, 0.0], ["O", -0.74, 3.46, 0.0]], "0": [["Zr", 1.37, 0.0, 1.63], ["Hf", -2.16, 0.0, 0.04], ["Zr", 1.46, 0.0, -1.64], ["O", 2.77, 0.0, -0.04], ["O", -2.0, 1.32, -1.56], ["O", -2.0, -1.32, -1.56], ["O", -2.03, 1.32, 1.64], ["O", -2.03, -1.32, 1.64], ["O", 1.34, -2.1, -1.57], ["O", 1.34, 2.1, -1.57], ["O", 1.34, -2.11, 1.63], ["O", 1.34, 2.11, 1.63], ["O", 0.05, 0.0, -3.23], ["O", 0.0, 0.0, 3.33], ["O", -0.7, 3.45, 0.03], ["O", -0.7, -3.45, 0.03]], "-2, not settled": [["Zr", 1.36, -0.5, 1.46], ["Zr", 1.36, -0.5, -1.46], ["Hf", -2.05, -0.46, 0.0], ["O", -1.97, 0.87, -1.6], ["O", -1.97, 0.87, 1.6], ["O", 1.49, 1.68, -1.64], ["O", 1.49, 1.68, 1.65], ["O", 2.91, -0.41, 0.0], ["O", -0.63, 2.96, 0.0], ["O", -1.93, -1.77, 1.61], ["O", -1.94, -1.78, -1.61], ["Hf", 1.44, 2.93, 0.0], ["O", 0.08, -0.45, -3.26], ["O", 0.08, -0.45, 3.27], ["O", 1.6, -2.57, 1.79], ["O", 1.6, -2.57, -1.79]]}}}, "notes": {"on all the methods": ["Charges from +1 to −3 were calculated, in a supercell of 72 atoms whose images lie 9.7 Å apart. There, at one mean-value k-point, away from Γ, VASP relaxed 89 defect structures with PBEsol, and then, with r²SCAN, the best at each charge that the defect held. A relaxation stops, often at its first step in the second functional, once it is predicted to gain under 4 meV more in the first or 8 meV in the second (16 after its first step), and that gain is counted. One that runs out of steps may have up to 50 meV left. The size correction (after Kumagai and Oba) uses a static permittivity of 27 to 32 by axis. Of the structures in PBEsol, 36 began from random distortions on the reported site, at charges of +1, 0, −1, −2 and −3, and four of these came to no usable end. Where PBEsol left other forms near the best there, the lowest few were relaxed in r²SCAN too. Last, four in PBEsol began from the best structure of a nearby charge. That stage, with its finds carried to nearby charges, lowered the first supercell's own state by 0.25 eV at −1. Each of two sites of O had its own search through the charges. The numbers here are for the site O1, on which the defect costs least in r²SCAN, to within 0.05 eV, at a charge of 0.", "The levels on the other site are only for information, and are from r²SCAN's energies in the first supercell, counted from HSE06's valence-band top. On O2 it costs 0.09 eV less in mid-gap, and has (+1/−3) at 4.82 eV.", "Only the nearest neighbours are listed, so longer bonds may be left out.", "An element's sites are numbered in the order in which the structure lists them.", "Every value leaves out spin–orbit coupling, which in r²SCAN hardly changes the host's gap.", "The host was relaxed with its symmetry kept. On a coarser k-mesh that both codes took, VASP's gap with the supercell's PAW files differs from our DFT code's in HSE06 by −0.014 eV (−0.3%), and in DD-RSH-CAM by −0.007 eV (−0.1%).", "DD-RSH-CAM's share of exact exchange comes from the electronic permittivity in r²SCAN, and wasn't made self-consistent. Fitted to the screening in the random-phase approximation on r²SCAN's bands, its inverse range is 1.44 Å⁻¹.", "The search can still miss a lower structure. In 91 settled defects of a random sample, twelve further random starting structures at each charge that they held lowered the least energy at some Fermi level by over 0.1 eV in 11, in r²SCAN's first supercell. The median of those falls was 0.4 eV (17% of the gap), and the largest 1.9 eV. Counting unstable charges too, 27 of 424 states fell by over 0.1 eV. This record's values include no such further random structures.", "At a charge of −1, the stage with random starts replaced the search's earlier state, for a gain of under 0.5 eV. That earlier state didn't go on to any larger supercell or hybrid, where it could be the lower. ", "To scale any error here, 0.1 eV is 1.9% of this crystal's gap in HSE06. The tests and other runs of ours that the methods' notes cite mostly used earlier builds of the programs."], "on r²SCAN": ["Aligned by the mean electrostatic potential, HSE06's valence-band top lies 0.70 eV below r²SCAN's, and its conduction-band bottom 0.42 eV above r²SCAN's, whose gap is 4.17 eV with the supercell's settings. Unless it is said below, a deep level stays put while those edges move, so its depth changes by that edge's shift.", "With r²SCAN, VASP also relaxed the states that are stable or nearly so in a larger supercell, of 144 atoms whose images lie 13.7 Å apart, and corrected them likewise. That changed their energies by −0.05 eV at +1, −0.02 eV at 0, +0.03 eV at 0 with the electron trapped, +0.02 eV at 0 with the electron trapped in another way, −0.06 eV at −1 and −0.03 eV at −2. The results include those changes, while the structures are the first cell's. Any other charge takes the change of the nearest one that was repeated without a trapped carrier. Counting from the valence-band top, the first cell alone gave (+1/0) at 4.41 eV; (0/−2) unsettled at 4.82 eV.", "At the level (+1/0) the electron is localised on a single Zr (one with 1 H and 5 O neighbours). Its energy is taken from the orbital that it fills, in the distorted cell with that orbital empty, since r²SCAN would spread it out, and moves with the conduction-band bottom from r²SCAN to HSE06.", "At a charge of +1, it has 1 Hf at 2.20 Å, 2 Zr at 2.23 Å and 1 O at 2.65 Å, where O had 1 Hf at 2.09 Å, 2 Zr at 2.10 Å and 1 O at 2.68 Å. At a charge of −2, with one unpaired electron and 82% of the atoms' spin on two Zr, it has 2 Zr at 2.06 Å and 1 Hf at 2.10 Å, where O had 1 Hf at 2.09 Å and 2 Zr at 2.10 Å, and lies 0.5 Å off the site. At a charge of 0 the defect has the localised electron. 64% of its orbital is on one Zr, with 10% on another Zr nearby. The first Zr's 5 bonds to O, of 2.01 to 2.10 Å, lengthen by between 0.01 and 0.16 Å, and its bond to H, of 2.23 Å, shortens by 0.10 Å.", "These energies put the crystal 53 meV per atom above its competing phases of other formulas, so it is taken as level with them, which narrows the chemical potentials' range or fixes them.", "At a charge of 0 the defect can capture a hole from the valence-band top, which frees 4.48 eV. The atoms then move, by 2.2 amu^½ Å in mass-weighted distance, and give 1.05 eV to phonons, so the emission peaks at 3.43 eV. That relaxation includes its change of +0.11 eV from the first supercell to the larger one in r²SCAN. Of the first supercell's 0.94 eV, 0.35 eV is the correction for the cell's size, mostly for the ions' polarisation beyond it. The motion and its forces are only those within the cell. By the forces that set off that motion, the phonons' mean energy is 74 meV, and so the Huang–Rhys factor is 14. That makes the band 0.66 eV wide at half its height in the cold, and 0.69 eV at 300 K. The two states' parabolas cross 2.8 eV up, which is the classical barrier to capture without light. Any error in HSE06's gap passes into these energies. Stiff modes rule the phonons' mean energy, so the Huang–Rhys factor is a lower bound. The hole is taken from its band's edge, though by this method it first traps itself in this crystal, by 0.34 eV, which would lower the zero-phonon line by as much. In our tests of an earlier version of this method in GaN, emission peaks were 0.15 to 0.9 eV too low, or 4 to 26% of its gap.", "These further numbers aren't settled. A state at a charge of −3 isn't counted, since this method can't put a further, loosely held electron on the same footing as the trapped first one. If it is counted, then by r²SCAN's own states, at +1, 0, −1, −2 and −3, without the trapped one, (−2/−3) lies 0.26 eV below the conduction-band bottom.", "A charge more negative than −1 would be unusual for this defect, and isn't counted. Its last electrons may be trapped on the host's atoms beside it. By this method an electron also traps itself in the perfect crystal, by 0.37 eV, so no more than the rest of its depth binds it to the defect. Whether a charge more negative than 0 is stable isn't known, since that turns on an energy that this method can't give.", "These numbers aren't settled, and are only for information. With the Fermi level at the valence-band top, the formation energy came out at 6.21 eV at a charge of −1 and 10.91 eV at −2. Counted from the valence-band top, the runs put the level (0/−2) at 4.79 eV.", "H₂ and O₂ are taken as no richer than at 1000 K and 1 bar, and all else is at 0 K. With the Fermi level less than 3.14 eV above the valence-band top its energy is below zero, so it would form until it had pushed the Fermi level back. No growth is in equilibrium with so unstable a crystal. ", "HSE06 often makes so wide a gap too narrow, by a few tenths of an eV or, in the widest, by over 2 eV, so levels may lie further from one edge or both than is given, and one just inside the true gap may be missed. The edges' error also passes into the formation energies of charged states, and of those with a shallow or localised carrier.", "The chemical potentials rest on energies at 0 K in r²SCAN, by our DFT code, of the elements, the host and any competing phases, each relaxed within its symmetry and searched for lower magnetic states in small cells. Those phases were picked from lists of known and predicted crystals by earlier calculations and learned potentials' estimates, so one may have been missed. Unmeasured cells that seem to be only the host with a little of the guest weren't counted.", "The formation energy depends only on the difference between the two chemical potentials, and other pairs may give the same.", "Between the charges +1 and −2 this H's Bader charge changes by only 0.07 e, so the carriers that make that difference probably lie mostly on the host's atoms."], "on HSE06": ["Our DFT code then relaxed the perfect cell and seven of the defect's structures in HSE06, on the same lattice. The perfect cell's atoms moved by up to 0.01 Å, which gained 0.09 eV, and the defect's structures were given the same moves beforehand. The valence-band top and the gap of 5.36 eV are HSE06's by our DFT code for the crystal's own cell, whose atoms were relaxed likewise, but on a k-mesh and with its symmetry kept. That widened the gap by 0.06 eV.", "The study in r²SCAN has these doubts. A charge more negative than −1 would be unusual for this defect, and isn't counted. Its last electrons may be trapped on the host's atoms beside it. By this method an electron also traps itself in the perfect crystal, by 0.37 eV, so no more than the rest of its depth binds it to the defect. Whether a charge more negative than 0 is stable isn't known, since that turns on an energy that this method can't give. The hybrid started only from its structures, so a level beside a charge of −2 isn't settled here either.", "At each structure's end our DFT code searched for a lower electronic state, with the net spin free. The atoms were held in that search, so it can miss a state that is lower only once they have moved. For the states that count it found none more than 0.03 eV lower.", "With r²SCAN, VASP also relaxed the states that are stable or nearly so in a larger supercell, of 144 atoms whose images lie 13.7 Å apart, and corrected them likewise. That changed their energies by −0.05 eV at +1, +0.03 eV at 0, −0.06 eV at −1 and −0.03 eV at −2. HSE06 wasn't run in that cell, and its energies at those charges are given the same changes. Any other charge takes the change of the nearest one that was repeated without a trapped carrier. Where its own electron is spread and not trapped, that state takes the change of the one without it.", "As the Fermi level rises through the gap, the defect's charge seems to go from +1 to −2, then −3. (+1/−2) isn't settled, and came out 4.83 eV above the valence-band top and 0.52 eV below the conduction-band bottom. It takes more than one electron at once, but there the charge 0 lies 0.02 eV higher and −1 lies 0.04 eV higher, so near that a negative U isn't shown. (−2/−3) isn't settled, and came out 5.13 eV above the valence-band top and 0.23 eV below the conduction-band bottom.", "Counting from the valence-band top, the study from r²SCAN's energies, in HSE06's gap of 5.30 eV on r²SCAN's structure, has (+1/0) at 4.48 eV; (0/−2) unsettled at 4.79 eV. That study's energy at a charge of 0 isn't plain r²SCAN's, whose self-interaction tends to spread a carrier. The trapped electron's energy is taken from its orbital, as calculated in the same structure without that carrier. Not all of that study's levels are settled.", "At a charge of +1, it has 1 Hf at 2.22 Å, 2 Zr at 2.22 Å and 1 O at 2.63 Å, where O had 2 Zr at 2.09 Å, 1 Hf at 2.10 Å and 1 O at 2.66 Å. At a charge of −2, with one unpaired electron and 74% of the atoms' spin on two Zr, it has 2 Zr at 2.03 Å and 1 Hf at 2.13 Å, where O had 2 Zr at 2.09 Å and 1 Hf at 2.10 Å, and lies 0.5 Å off the site. At a charge of −3, with two unpaired electrons and 71% of the atoms' spin on two Zr and one Hf, it has 2 Zr at 2.01 Å and 1 Hf at 2.03 Å, where O had 2 Zr at 2.09 Å and 1 Hf at 2.10 Å, and lies 0.7 Å off the site.", "The defect's own relaxation in HSE06 gained 0.00 eV at +1, 0.01 eV at 0, 0.00 eV at −1, 0.01 eV at −2 and 0.10 eV at −3. With self-interaction taken out, the study in r²SCAN traps an electron 0.82 eV from the conduction-band bottom, at a charge of 0. Methods can differ by half an eV or more on such a carrier, even on one structure.", "The following capture's numbers are only for information, and aren't settled, since one of its two states isn't counted as stable. At a charge of −2 the defect can capture a hole from the valence-band top, which frees 4.79 eV. The atoms then move, by 3.8 amu^½ Å in mass-weighted distance, and give 1.05 eV to phonons, so the emission peaks at 3.74 eV. Of that relaxation, 0.32 eV is the correction for the cell's size, mostly for the ions' polarisation beyond it. The motion and its forces are only those within the cell. By the forces that set off that motion, the phonons' mean energy is 58 meV, and so the Huang–Rhys factor is 18. That makes the band 0.58 eV wide at half its height in the cold, and 0.65 eV at 300 K. The two states' parabolas cross 3.3 eV up, which is the classical barrier to capture without light. Any error in HSE06's gap passes into these energies. This capture is at the level (−1/−2), 4.79 eV above the valence-band top and 0.56 eV below the conduction-band bottom. That isn't among the levels above, since the state at a charge of −1 misses being stable by 0.04 eV where it comes nearest. In that state, with two unpaired electrons and 66% of the atoms' spin on two Zr, it has 2 Zr at 2.06 Å and 1 Hf at 2.10 Å, where O had 2 Zr at 2.09 Å and 1 Hf at 2.10 Å.", "That near the conduction-band bottom, and at so high a charge, (−2/−3) may not lie in the gap at all, given the error of the correction for the cell's size.", "HSE06 often makes so wide a gap too narrow, by a few tenths of an eV or, in the widest, by over 2 eV, so levels may lie further from one edge or both than is given, and one just inside the true gap may be missed."], "on DD-RSH-CAM": ["Our DFT code then relaxed the perfect cell and seven of the defect's structures in DD-RSH-CAM, on the same lattice. The perfect cell's atoms moved by up to 0.02 Å, which gained 0.13 eV, and the defect's structures were given the same moves beforehand. The valence-band top and the gap of 6.52 eV are DD-RSH-CAM's by our DFT code for the crystal's own cell, whose atoms were relaxed likewise, but on a k-mesh and with its symmetry kept. That widened the gap by 0.09 eV. DD-RSH-CAM's share of exact exchange falls from 100% at short range to 22% at long range, which is the inverse of the crystal's electronic permittivity, and is half way between at 0.3 Å. Where a band edge is made of d levels whose shell isn't full, DD-RSH-CAM's gap can be far too wide: by 1 to 3 eV in the monoxides from MnO to NiO (Liu et al., 2020, J. Phys.: Condens. Matter 32, 015502). In our tests it is 0.7 eV too wide in TiO₂, whose shell is empty, and in LiCoO₂, whose cobalt has no moment, it is 6.5 eV where HSE06 gives 4.2.", "The study in r²SCAN has these doubts. A charge more negative than −1 would be unusual for this defect, and isn't counted. Its last electrons may be trapped on the host's atoms beside it. By this method an electron also traps itself in the perfect crystal, by 0.37 eV, so no more than the rest of its depth binds it to the defect. Whether a charge more negative than 0 is stable isn't known, since that turns on an energy that this method can't give. The hybrid started only from its structures, so a level beside a charge of −2 isn't settled here either.", "At each structure's end our DFT code searched for a lower electronic state, with the net spin free. The atoms were held in that search, so it can miss a state that is lower only once they have moved. For the states that count it found none more than 0.03 eV lower.", "With r²SCAN, VASP also relaxed the states that are stable or nearly so in a larger supercell, of 144 atoms whose images lie 13.7 Å apart, and corrected them likewise. That changed their energies by −0.05 eV at +1, +0.03 eV at 0, −0.06 eV at −1 and −0.03 eV at −2. DD-RSH-CAM wasn't run in that cell, and its energies at those charges are given the same changes. Any other charge takes the change of the nearest one that was repeated without a trapped carrier. Where its own electron is spread and not trapped, that state takes the change of the one without it.", "As the Fermi level rises through the gap, the defect's charge seems to go from +1 to 0, then −2, then −3. (+1/0) lies 5.62 eV above the valence-band top and 0.90 eV below the conduction-band bottom. (0/−2) isn't settled, and came out 5.67 eV above the valence-band top and 0.85 eV below the conduction-band bottom. It takes more than one electron at once, but there the charge −1 lies 0.02 eV higher, so near that a negative U isn't shown. (−2/−3) isn't settled, and came out 5.94 eV above the valence-band top and 0.58 eV below the conduction-band bottom.", "Counting from the valence-band top, the study from r²SCAN's energies, in HSE06's gap of 5.3 eV, has (+1/0) at 4.48 eV; (0/−2) unsettled at 4.79 eV. That puts (+1/0) 0.82 eV below HSE06's conduction-band bottom. That study's energy at a charge of 0 isn't plain r²SCAN's, whose self-interaction tends to spread a carrier. The trapped electron's energy is taken from its orbital, as calculated in the same structure without that carrier. Not all of that study's levels are settled.", "At a charge of +1, it has 1 Hf at 2.23 Å, 2 Zr at 2.23 Å and 1 O at 2.63 Å, where O had 2 Zr at 2.09 Å, 1 Hf at 2.10 Å and 1 O at 2.65 Å. At a charge of 0, with one unpaired electron and 63% of the atoms' spin on one Zr, it has 2 Zr at 2.11 to 2.20 Å and 1 Hf at 2.21 Å, where O had 2 Zr at 2.09 Å and 1 Hf at 2.10 Å. At a charge of −2, with one unpaired electron and 74% of the atoms' spin on two Zr, it has 2 Zr at 2.04 Å and 1 Hf at 2.17 Å, where O had 2 Zr at 2.09 Å and 1 Hf at 2.10 Å, and lies 0.5 Å off the site. At a charge of −3, with two unpaired electrons and 72% of the atoms' spin on two Zr and one Hf, it has 2 Zr at 2.02 Å and 1 Hf at 2.04 Å, where O had 2 Zr at 2.09 Å and 1 Hf at 2.10 Å, and lies 0.7 Å off the site.", "The defect's own relaxation in DD-RSH-CAM gained 0.01 eV at +1, 0.02 eV at 0, 0.01 eV at −1, 0.02 eV at −2 and 0.11 eV at −3. With self-interaction taken out, the study in r²SCAN traps an electron 0.82 eV from the conduction-band bottom, at a charge of 0. Methods can differ by half an eV or more on such a carrier, even on one structure.", "At a charge of 0 the defect can capture a hole from the valence-band top, which frees 5.62 eV. The atoms then move, by 2.3 amu^½ Å in mass-weighted distance, and give 1.17 eV to phonons, so the emission peaks at 4.46 eV. Of that relaxation, 0.37 eV is the correction for the cell's size, mostly for the ions' polarisation beyond it. The motion and its forces are only those within the cell. By the forces that set off that motion, the phonons' mean energy is 73 meV, and so the Huang–Rhys factor is 16. That makes the band 0.69 eV wide at half its height in the cold, and 0.73 eV at 300 K. The two states' parabolas cross 4.3 eV up, which is the classical barrier to capture without light. Any error in DD-RSH-CAM's gap passes into these energies. Stiff modes rule the phonons' mean energy, so the Huang–Rhys factor is a lower bound. This hybrid's light, as it's calculated here, wasn't checked against measurement."]}, "run_times": ["HSE06 single point, with a search for lower states, in our DFT code, 2 runs (72 atoms): 526 to 1,116 s each on 8 vCPUs (AMD EPYC, Intel Xeon).", "HSE06 relaxation, with a search for lower states, in our DFT code, 9 runs (72 atoms): 555 to 3,171 s each on 8 vCPUs (AMD EPYC, Intel Xeon).", "HSE06 band edges of the host in our DFT code (6 atoms): 9 s on 16 vCPUs (AMD EPYC).", "HSE06 relaxation of the host's own cell in our DFT code (6 atoms): 38 s on 8 vCPUs (Intel Xeon).", "HSE06 band edges of the host in our DFT code (6 atoms): 15 s on 8 vCPUs (AMD EPYC).", "DD-RSH-CAM single point, with a search for lower states, in our DFT code, 2 runs (72 atoms): 336 to 1,884 s each on 8 vCPUs (AMD EPYC, Intel Xeon).", "DD-RSH-CAM relaxation, with a search for lower states, in our DFT code, 8 runs (72 atoms): 1,367 to 6,846 s each on 8 vCPUs (AMD EPYC, Intel Xeon).", "DD-RSH-CAM band edges of the host in our DFT code (6 atoms): 15 s on 16 vCPUs (AMD EPYC).", "DD-RSH-CAM relaxation of the host's own cell in our DFT code (6 atoms): 37 s on 8 vCPUs (AMD EPYC).", "DD-RSH-CAM band edges of the host in our DFT code (6 atoms): 45 s on 8 vCPUs (Intel Xeon).", "HSE06 single point of a reference in our DFT code, 2 runs (2 atoms): 5 to 10 s each on 8 vCPUs (AMD EPYC).", "r²SCAN single point, with a search for lower states, in our DFT code, 4 runs (72 atoms): 57 to 168 s each on 8 vCPUs (AMD EPYC, Intel Xeon).", "r²SCAN single point of a reference in our DFT code, 2 runs (2 atoms): 4 to 9 s each on 8 vCPUs (AMD EPYC)."]}